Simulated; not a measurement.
{"formula": "Y4Ti3GeO14", "space_group": "R-3m", "property": "electric field gradients and quadrupole couplings", "method": {"name": "r²SCAN", "program": "dft", "known_error": "In our tests on 74 crystals, 83 quadrupole couplings of various elements lay typically 10% from the measured ones, and within 25% four times in five, though small ones can be far off."}, "notes": ["The gradients are for atoms at rest. Vzz is the tensor's principal value of largest size. A coupling is the size of eQVzz/h, for the isotope's tabulated quadrupole moment Q (Stone, IAEA, INDC(NDS)-0833, 2021). A site's number counts its element's sites in the structure's order.", "The remaining notes are on the crystal's structure and ground state.", "In a wide-gap oxide of Ti, V, Nb, Ta, Mo or W, the gap in r²SCAN is typically 0 to 15% below the measured edge of absorption, by our tests."], "caution": "Some of these results are doubtful; see the notes after them.", "values": {"sites": {"Y1": {"Vzz_1e21_V_per_m2": -14.0, "asymmetry": 0.0}, "Y2": {"Vzz_1e21_V_per_m2": -13.2, "asymmetry": 0.04}, "Ti": {"Vzz_1e21_V_per_m2": 3.88, "asymmetry": 0.01, "Vzz_axis": "at 57° to its shortest bond (to O)", "isotope": "49Ti", "quadrupole_coupling_size_MHz": 23.2, "highest_NQR_line_MHz": 4.96}, "Ge": {"Vzz_1e21_V_per_m2": 2.57, "asymmetry": 0.0, "isotope": "73Ge", "quadrupole_coupling_size_MHz": 12.2, "highest_NQR_line_MHz": 2.03}, "O1": {"Vzz_1e21_V_per_m2": 0.23, "asymmetry": 0.0, "isotope": "17O", "quadrupole_coupling_size_MHz": 0.141, "highest_NQR_line_MHz": 0.042}, "O2": {"Vzz_1e21_V_per_m2": 5.47, "asymmetry": 0.36, "isotope": "17O", "quadrupole_coupling_size_MHz": 3.38, "highest_NQR_line_MHz": 0.991}, "O3": {"Vzz_1e21_V_per_m2": 0.96, "asymmetry": 0.85, "isotope": "17O", "quadrupole_coupling_size_MHz": 0.597, "highest_NQR_line_MHz": 0.162}}}, "structure": {"cell": {"a": 7.116, "c": 17.373}, "sites": [["Y", "3a", 0, 0, 0], ["Y", "9d", 0.5, 0, 0.5], ["Ti", "9e", 0.5, 0, 0], ["Ge", "3b", 0, 0, 0.5], ["O", "6c", 0, 0, 0.1255], ["O", "18h", 0.132, 0.868, 0.4435], ["O", "18h", 0.1362, 0.8638, 0.6949]], "relaxed_in": "r²SCAN", "starting_structure": "a guess, made by putting other elements into another crystal's structure, and relaxing or resizing it with learned potentials"}, "ground_state": {"method": "r²SCAN", "program": "dft", "energy_above_hull_meV_per_atom": 6, "magnetic_order": "none"}, "notes_on_the_results": {"notes": ["Among the atoms of Ti, Vzz lies along 3 different directions.", "Where the asymmetry is near 1, Vzz's sign and axis say little."]}, "run_times": {"this_property": ["r²SCAN single point with electric field gradients (22 atoms, 196 k-points): 19 s on 4 vCPUs (AMD EPYC)."]}}